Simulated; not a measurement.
{"formula": "UTiF6", "space_group": "Immm", "property": "orbital make-up of the electronic states", "method": {"name": "r²SCAN+U (U = 1 eV on uranium and 1.4 eV on Ti), with Löwdin's projections of the states", "program": "dft", "known_error": "We haven't tested it with a U on an f shell, and without a U another choice of orbitals often changes a share by 10 to 60% of itself, and typically moves a centre by 0.1 eV, or by 0.3 for an early metal's d and 0.7 for a metal's p."}, "notes": ["The DFT code projects the states on free atoms' orbitals, made orthogonal by Löwdin's method, and our own script averages over energy, so counts and shares are approximate.", "A shell's centre is the mean energy of the middle 80% of its filled states, over all its element's atoms, and its marks are the means around their 10% and 90% points. Its count includes its share of the bonds, so a formally empty shell has one too.", "What a shell has below the lowest energy that is counted, as in the 2s bands of N, O and F, is left out, so its count can be short.", "Energies are from the valence-band top, and states are counted down to −12 eV. A shell may have gaps between its marks, so its centre is a mean and needn't be a level. Weight in a distant band can pull a mark far out, and the centre too.", "The U lowers the filled states of the shell that it acts on and raises the empty ones, so these figures depend on its size.", "In reality the 5f states of U are much changed by spin–orbit coupling and by correlation, which are left out, so their figures are only a rough guide.", "The shares of the highest filled and the lowest empty state are means over any states that are degenerate with them. Those within 0.3 eV can differ, since a flatter band nearby can outweigh that state.", "The rest of the states lies in shells that aren't named, such as most elements' outer s, or in no orbital, as between the atoms. Most metals' empty p shells aren't projected on, so their neighbours' counts and shares take in part of that weight.", "The d shell of U is wide enough to take in part of the neighbours' states, so its weight in the filled states can be too high.", "The remaining notes are on the crystal's structure and ground state.", "The ground state's moments on uranium are the spins alone, without the orbital moments that spin–orbit coupling brings. The real moments on uranium, and their order, may be quite different, or they may vanish.", "In our tests on five chlorides and bromides, the gap in r²SCAN with a U was up to 1.5 eV too narrow. We have tested no fluoride, whose gap may be several eV too narrow.", "With spin–orbit coupling a gap in r²SCAN+U is usually too narrow, so it needn't be nearer the real one than the gap without.", "r²SCAN+U can choose the wrong magnetic order, or give one to a crystal that really has none."], "caution": "The crystal's structure or ground state is in some doubt; see the notes after the results.", "structure": {"cell": {"a": 6.01, "b": 6.154, "c": 8.629}, "sites": [["U", "2a", 0, 0, 0], ["Ti", "2c", 0.5, 0.5, 0], ["F", "4i", 0, 0, 0.2675], ["F", "8n", 0.2735, 0.2681, 0]], "relaxed_in": "r²SCAN+U (U = 1 eV on uranium and 1.4 eV on Ti)", "starting_structure": "a calculated one from the Alexandria database"}, "values": {"filled_shells": {"U 6d": {"electrons_per_atom": 0.9, "centre_eV": -7.38, "lower_mark_eV": -8.5, "upper_mark_eV": -6.4}, "U 5f": {"electrons_per_atom": 3.2, "centre_eV": -0.12, "lower_mark_eV": -3.5, "upper_mark_eV": 0.0}, "Ti 3d": {"electrons_per_atom": 1.9, "centre_eV": -4.55, "lower_mark_eV": -8.2, "upper_mark_eV": -1.0}, "F 2p": {"electrons_per_atom": 5.5, "centre_eV": -6.87, "lower_mark_eV": -8.1, "upper_mark_eV": -6.0}}, "shares_within_0.3_eV_of_the_valence_band_top_percent": {"U 5f": 94, "Ti 3d": 3, "F 2p": 3}, "shares_within_0.3_eV_of_the_conduction_band_bottom_percent": {"Ti 3d": 85, "F 2p": 8, "U 5f": 3, "U 6d": 3, "the rest": 2}, "shares_of_the_highest_filled_state_percent": {"U 5f": 87, "Ti 3d": 6, "F 2p": 6, "the rest": 1}, "shares_of_the_lowest_empty_state_percent": {"Ti 3d": 85, "U 6d": 9, "F 2p": 4, "the rest": 1}, "other_spins_edge_below_the_valence_band_top_eV": 5.8, "other_spins_edge_above_the_conduction_band_bottom_eV": 0.83, "top_and_bottom_have_opposite_spins": false}, "ground_state": {"method": "r²SCAN+U", "program": "dft", "energy_above_hull_meV_per_atom": 92, "magnetic_order": "ferromagnetic"}, "notes_on_the_results": {"notes": ["The remaining notes are on the crystal's structure and ground state.", "The crystal's relaxation began in space group Fm-3m with 8 atoms in the primitive cell, and didn't keep that symmetry.", "The electrons with a U may settle in several states, and this is the lowest that a search found in this cell. An order of f orbitals can distort a crystal far more here than it really does."]}, "run_times": {"this_property": ["r²SCAN+U single point with density of states (8 atoms, 6×6×6 k-mesh, 11×11×11 k-mesh for the density of states, spin-polarised): 34 s on 16 vCPUs (Intel Xeon)."]}}